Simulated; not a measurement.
{"formula": "K4Be3O5", "space_group": "C2/c", "property": "Seebeck coefficient against doping and temperature", "of": {"carriers": "electrons"}, "method": {"name": "Boltzmann equation at a constant relaxation time, on r²SCAN's bands with spin–orbit coupling", "program": "The DFT code and BoltzTraP2 26.3.1", "known_error": "In our only tests with gaps over 1 eV in r²SCAN, on three oxides and TiCoSb, whose gaps reach 2.2 eV, it fell short of all 14 measured coefficients, typically by a third. Our checks add no k-points between the lines that a note describes, so a value can occasionally be off by several times what they show, above all where many bands cross near an edge, as in a supercell."}, "notes": ["Each mass is that of one parabolic band with as many electrons and the same conductivity or Seebeck coefficient.", "The values without an axis are for grains of all orientations side by side. In so low a symmetry the axes are the conductivity's principal ones, which are found anew at each doping and temperature.", "While one sign of carrier conducts, the coefficient depends on how the relaxation time changes with energy, and not on its length. The second set of values has scattering in proportion to the density of states, which in doped crystals missed measurements by more, nearly always falling short, and sometimes had the wrong sign.", "The highest power factor is sought among the dopings of 10¹⁷ to 10²¹ per cm³ that give the coefficient the carriers' own sign, and leave the Fermi level within 0.5 eV of the gap.", "Doping only moves the Fermi level in the static crystal's bands, which is crude at 10²¹ per cm³. Phonon drag and polarons are left out, and whether the crystal can be so doped or so heated isn't calculated.", "The remaining notes are on the crystal's structure and ground state.", "The gap in r²SCAN is typically 20 to 30% too narrow, by our tests."], "caution": "Some of these results are doubtful; see the notes after them.", "structure": {"cell": {"a": 10.28, "b": 7.214, "c": 10.733, "beta": 118.1}, "sites": [["K", "8f", 0.1659, 0.107, 0.0937], ["K", "8f", 0.1726, 0.4203, 0.5767], ["Be", "4e", 0, 0.2314, 0.25], ["Be", "4e", 0, 0.5197, 0.25], ["Be", "4e", 0, 0.8096, 0.25], ["O", "4e", 0, 0.021, 0.25], ["O", "8f", 0.052, 0.324, 0.8783], ["O", "8f", 0.1274, 0.3609, 0.2672]], "relaxed_in": "r²SCAN", "starting_structure": "a calculated one from the Materials Project"}, "values": {"net_doping_per_cm3": [1e+18, 1e+19, 1e+20, 1e+21], "seebeck_coefficient_microvolt_per_K": {"300 K": [-408, -217, -71, null], "600 K": [-499, -303, -128, null], "900 K": [-552, -356, -171, null]}, "seebeck_coefficient_with_scattering_by_density_of_states_microvolt_per_K": {"300 K": [-363, -176, -46, null], "600 K": [-451, -257, -90, null], "900 K": [-503, -306, -127, null]}, "seebeck_coefficient_by_axis_microvolt_per_K": {"best conducting": {"300 K": [-408, -217, -71, null], "600 K": [-498, -302, -127, null], "900 K": [-551, -354, -170, null]}, "second": {"300 K": [-408, -218, -71, null], "600 K": [-499, -304, -128, null], "900 K": [-554, -357, -172, null]}, "third": {"300 K": [-408, -217, -71, null], "600 K": [-499, -303, -128, null], "900 K": [-553, -356, -171, null]}}, "conductivity_over_relaxation_time_1e18_per_ohm_m_s": {"300 K": [0.054, 0.53, 5.1, null], "600 K": [0.052, 0.52, 5.0, null], "900 K": [0.051, 0.5, 4.9, null]}, "conductivity_over_relaxation_time_by_axis_1e18_per_ohm_m_s": {"best conducting": {"300 K": [0.057, 0.57, 5.4, null], "600 K": [0.055, 0.55, 5.3, null], "900 K": [0.053, 0.53, 5.2, null]}, "second": {"300 K": [0.056, 0.55, 5.3, null], "600 K": [0.054, 0.54, 5.2, null], "900 K": [0.053, 0.52, 5.1, null]}, "third": {"300 K": [0.049, 0.48, 4.6, null], "600 K": [0.047, 0.47, 4.6, null], "900 K": [0.046, 0.46, 4.5, null]}}, "fermi_level_above_the_conduction_band_bottom_eV": {"300 K": [-0.06, 0.01, 0.14, null], "600 K": [-0.17, -0.04, 0.13, null], "900 K": [-0.31, -0.12, 0.1, null]}, "conductivity_mass_in_electron_masses": {"300 K": [0.52, 0.53, 0.55, null], "600 K": [0.54, 0.54, 0.56, null], "900 K": [0.56, 0.56, 0.57, null]}, "seebeck_mass_in_electron_masses": {"300 K": [0.52, 0.52, 0.52, null], "600 K": [0.52, 0.52, 0.53, null], "900 K": [0.53, 0.53, 0.53, null]}, "highest_power_factor_over_relaxation_time_1e10_W_per_m_K2_s": {"300 K": 3.0, "600 K": 8.3, "900 K": 15}, "doping_at_that_power_factor_per_cm3": {"300 K": 3e+19, "600 K": 9e+19, "900 K": 2e+20}, "seebeck_coefficient_at_that_power_factor_microvolt_per_K": {"300 K": -131, "600 K": -133, "900 K": -134}, "gap_of_these_bands_eV": 3.92}, "ground_state": {"method": "r²SCAN", "program": "dft", "energy_above_hull_meV_per_atom": 0, "magnetic_order": "none"}, "notes_on_the_results": {"notes": ["The bands have a gap of 3.92 eV, against a gap of 3.92 eV without spin–orbit coupling.", "Within 0.3 eV of their bottom, the conduction bands have minima at Γ (one valley).", "The sums count the calculated bands' states within 1.2 eV of the band edges, with BoltzTraP2's limit on the Fermi function's argument (fd._FD_XMAX) set to 60. For the second set, our script finds the mean squared velocity at each energy in bins of 0.005 meV, on up to eight randomly shifted k-meshes.", "BoltzTraP2 interpolated the bands from 990 k-points that symmetry leaves distinct, and misses further points near the edges by about 1 meV. The crystal's lattice planes lie up to 9.5 Å apart, so each k-point near a band edge was put on a line of 16 across the zone, at right angles to those planes. As a check, the sums were repeated with lines of half as many, and with a Fourier series that is smoother from one line to the next, each time with other random shifts. That changes the given tables of Seebeck coefficients and conductivities by 2% or less, with a coefficient's size taken as at least 86 μV/K and at most 500.", "A null Seebeck coefficient at one doping is where the Fermi level would lie over 0.5 eV beyond the gap, which wasn't calculated."]}, "run_times": {"this_property": ["r²SCAN+SOC single point with band energies, 3 runs (24 atoms, 40 k-points): from 26 s (bands at 12 k-points) to 65 s (bands at 77 k-points) on 16 vCPUs (Intel Xeon), summing to 2.3 min.", "r²SCAN+SOC single point with band energies, 4 runs (24 atoms, 40 k-points, bands at 227 k-points): 1.8 to 3.2 min each on 16 vCPUs (Intel Xeon), summing to 11 min.", "BoltzTraP2, band interpolation and Boltzmann transport, 3 runs (24 atoms, 17 bands): from 38 s (990 irreducible k-points) to 43 s (502 irreducible k-points) on 4 vCPUs (AMD EPYC), summing to 2.0 min.", "BoltzTraP2, band interpolation and search for valleys (24 atoms, 17 bands, 88 irreducible k-points): 2 s on 4 vCPUs (AMD EPYC).", "Together these used 3.6 vCPU-hours."]}}